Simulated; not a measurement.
{"step": "CH2CO* → CH2C* + O*", "face": "Ni(111)", "about": "Part of a network of reactions for the thermal atomic layer deposition of Ni on itself. The slab was cut from the crystal at rev-vdW-DF2's lattice (a = 3.497 Å), and is 6.1 Å thick, with its lowest 50% of atoms held. It's a magnet in rev-vdW-DF2, with up to 0.7 μB on an atom, and the learned potentials that proposed its structures take no spin. In rev-vdW-DF2's tests of this slab with Cl, CO and an adatom, a finer k-mesh than the energies' moved an energy of adsorption by up to 0.01 eV (0.8%), a wider cell (where the site was the same) by 0.007 eV (0.4%), and more held layers by 0.01 eV (0.6%), where the percentages are of those energies' mean size. r²SCAN+rVV10 makes the clean slab a stronger magnet than rev-vdW-DF2 does (0.81 μB an atom against 0.65), and can stand apart on it: counted from CH₄ and H₂, it puts a C atom 0.48 eV higher, against at most 0.13 on the pure metals without spin.", "method": "Plane-wave PAW DFT in our DFT code. rev-vdW-DF2 made the structures and vibrations, from starts that learned potentials proposed, and r²SCAN+rVV10, optB88-vdW and RPBE are single points on those structures. optB88-vdW is close kin to rev-vdW-DF2, so their agreement shows little, and RPBE has no dispersion, so it binds large fragments too weakly. A star marks what is adsorbed. Each fragment is alone in its cell on a clean face, where a film that grows is crowded and rough. Energies are electronic, with no zero-point energy unless they say so. The slab is Ni64, with its lowest 32 atoms held, in a cell of 0.85 nm² by 22.5 Å, with a dipole correction. Its k-mesh is 2×2 shifted for structures and 3×3 shifted for energies, which are extrapolated from a Gaussian smearing of 0.2 eV. Each energy had a search for lower electronic states. rev-vdW-DF2's also tested for a magnet, and the other methods have spin only where it found one. Wavenumbers are with the slab held still, so by the reduced mass the stretch of a bond to one of its atoms is too low, by up to about half where that atom is much the lighter. Reactants and products are each at their lowest found, and apart, from runs that aren't among those timed here. Free molecules and solids were relaxed in rev-vdW-DF2 too, in cells and meshes of their own, and each method has one cutoff for them and the slab. Atoms count as bonded within 1.22 times the sum of their covalent radii plus 0.1 Å, and hollows of different stacking aren't told apart.", "search": "The learned potential PET-MAD began 18 scans and 40 guesses with the bonds half made, and refined the lowest, which it also tried at 24 other places. Another learned potential climbed from 32 copies of the lowest tops. DFT tried 4 of the lowest paths, and a lower one may exist. Moves between sites and conformers are taken to be faster than the step. One calculator jumped between all these structures, which is the likely cause of any warning on its trajectory's energy.", "known_errors": ["Against 15 barriers of small molecules on Ru, Rh, Ir and NiAl, derived from measurements (three are those of functionals that match molecular beams, one of them RPBE), the mean absolute error was 0.41 eV (46% of the mean size) in rev-vdW-DF2, 0.50 (55%) in r²SCAN+rVV10, 0.35 (39%) in optB88-vdW and 0.16 (18%) in RPBE. On average rev-vdW-DF2 put the 7 from the gas 0.56 eV (77%) too low, the 5 splittings on the surface 0.29 eV (31%) too low and the 3 recombinations 0.28 eV (22%) too high. In rev-vdW-DF2, 29 differences between them of over 0.2 eV (0.87 on average) were 58% off, and 86% had the right sign. So rev-vdW-DF2 missed our pass mark (0.2 eV and 25%, with differences under 50% off and 85% right in sign). RPBE met it. Trends between faces are barely tested. No measured case had a halogen, a precursor or a large ligand, or was on Mo or a silicide.", "A random 162 steps were searched again on PET-MAD alone, about three times as hard and from another seed. In rev-vdW-DF2 its top was over 0.1 eV lower (about 14% of a typical barrier) in 24, and that much higher in 11. Only 10 of the lower ones were converged saddles that lead to the products, and those were at most 0.5 eV lower.", "As a test of the program alone, VASP made r²SCAN+rVV10 single points on the same structures for 1099 steps of smaller fragments without spin. Its barriers differed from our DFT code's by a mean 0.004 eV (0.6% of their mean size), and by at most 0.03."], "outcome": "The top is a saddle that was converged on DFT's forces, with a negative curvature along its mode. DFT relaxations from its two sides gave the structures before and after it. Those could stop at 0.05 eV/Å, so either may be a shelf and no true minimum.", "top_above_the_reactants_eV": {"rev-vdW-DF2": 1.03, "r²SCAN+rVV10": 1.07, "optB88-vdW": 1.0, "RPBE": 1.1, "range": "0.10 eV, 10% of their mean size (0.07 eV without RPBE)"}, "top_above_the_free_molecule_eV": {"rev-vdW-DF2": -0.38, "r²SCAN+rVV10": -0.58, "optB88-vdW": -0.33, "RPBE": 0.69, "range": "1.27 eV, 257% of their mean size (0.25 eV without RPBE)", "signs": "differ, but only by RPBE's"}, "reaction_energy_eV": {"rev-vdW-DF2": -0.49, "r²SCAN+rVV10": -0.48, "optB88-vdW": -0.53, "RPBE": -0.41, "range": "0.12 eV, 25% of their mean size (0.05 eV without RPBE)", "signs": "agree"}, "rates": {"about": "By transition-state theory, at kT/h over the highest in free energy of the top and the two sides, with no tunnelling, diffusion or count of equivalent paths. Where two fragments meet, a constant is per site, and is to be multiplied by both coverages. The adsorbate's atoms vibrate harmonically on a rigid slab, with imaginary modes and those under 50 cm⁻¹ raised to that, which understates the entropy of what is loosely bound.", "°C": [200, 300, 400], "forward": {"rev-vdW-DF2_zero_point_change_to_the_top_eV": -0.03, "rev-vdW-DF2_prefactor_over_the_top_at_300_°C_per_s": "4.6e+12", "log10_rate_constant_per_s": {"rev-vdW-DF2": [2.0, 3.9, 5.3], "r²SCAN+rVV10": [1.6, 3.6, 4.9], "optB88-vdW": [2.4, 4.2, 5.5], "RPBE": [1.3, 3.3, 4.7], "range": [1.1, 0.9, 0.8], "range_without_RPBE": [0.8, 0.6, 0.6]}}, "backward": {"rev-vdW-DF2_zero_point_change_to_the_top_eV": -0.04, "rev-vdW-DF2_prefactor_over_the_top_at_300_°C_per_s": "1.2e+13", "log10_rate_constant_per_s": {"rev-vdW-DF2": [-2.7, 0.1, 2.1], "r²SCAN+rVV10": [-3.1, -0.2, 1.8], "optB88-vdW": [-2.8, 0.0, 2.0], "RPBE": [-2.6, 0.1, 2.1], "range": [0.5, 0.3, 0.3], "range_without_RPBE": [0.4, 0.3, 0.3]}}, "from_the_gas": {"about": "Of an ideal gas that is trapped at every collision, and then either leaves or takes this step, on 15 sites a nm².", "collisions_per_site_and_s_at_10_Pa": [12000.0, 11000.0, 10000.0], "log10_chance_per_collision": {"rev-vdW-DF2": [-1.0, -1.6, -2.0], "r²SCAN+rVV10": [0.0, -0.2, -0.6], "optB88-vdW": [-1.5, -2.0, -2.3], "RPBE": [-12.4, -11.0, -10.0], "range": [12.4, 10.8, 9.4], "range_without_RPBE": [1.5, 1.8, 1.7]}}}, "in_rev-vdW-DF2": {"apart": {"CH2CO*": "C to 2 Ni; C to 3 Ni; O to 1 Ni", "CH2C*": "C to 3 Ni; C to 1 Ni", "O*": "O to 3 Ni"}, "along_the_path": {"before": {"eV_against_the_top_on_the_structures_mesh": -1.03, "parting_C4–O5_Å": 1.27, "bonded": "C to 2 Ni; C to 3 Ni; O to 1 Ni"}, "top": {"eV_against_the_top_on_the_structures_mesh": 0.0, "parting_C4–O5_Å": 1.8, "bonded": "C to 1 Ni; C to 3 Ni; O to 2 Ni"}, "after": {"eV_against_the_top_on_the_structures_mesh": -1.24, "parting_C4–O5_Å": 2.82, "bonded": "C to 1 Ni; C to 3 Ni; O to 3 Ni"}}, "at_the_top": {"bonds_to_the_slab_Å": {"C1–Ni(s)": [2.14], "C4–Ni(s)": [1.81, 1.94, 2.07], "O5–Ni(s)": [1.88, 1.89]}, "own_bonds_Å": {"C1–H2": 1.09, "C1–H3": 1.09, "C1–C4": 1.39}, "bader_charge_e": -0.94, "bader_charges_e": {"C1": -0.1, "H2": 0.07, "H3": 0.07, "C4": -0.2, "O5": -0.79}, "work_function_eV": {"clean": 5.33, "with_it": 5.1}, "d_band_centre_of_the_bonded_atoms_when_clean_eV": -1.46, "moment_of_the_cell_μB": {"clean": 41.45, "with_it": 40.35}, "largest_move_of_a_slab_atom_Å": 0.2, "wavenumbers_cm-1": "511i 159 183 254 341 396 460 508 579 846 939 1266 1404 3002 3082", "structure_Å": "C1 0.00 0.00 2.19; H2 0.84 -0.49 2.69; H3 -0.96 -0.05 2.71; C4 0.26 1.02 1.27; O5 -0.72 2.52 1.37; Ni(s) 0.16 -0.75 0.20; Ni(s) -1.13 1.36 -0.04; Ni(s) 1.50 1.43 0.02; Ni(s) 0.23 3.55 0.10"}}, "notes": ["No barrier was sought between the gas and its adsorbed state."], "run_times": ["a search for a fragment's poses with the learned potential PET-MAD (69 atoms): 278 s on 16 vCPUs (AMD EPYC).", "a search for a step's saddles with the learned potential PET-MAD (69 atoms): 730 s on 16 vCPUs (Intel Xeon).", "rev-vdW-DF2 search for a saddle and its ends in our DFT code, with the learned potential PET-MAD choosing the steps, 2 runs (69 atoms): 695 to 1,033 s each on 16 vCPUs (AMD EPYC).", "rev-vdW-DF2 relaxation of a slab in our DFT code (64 atoms): 78 s on 16 vCPUs (AMD EPYC).", "rev-vdW-DF2 single point on a slab in our DFT code, with a search for lower electronic states, 3 runs (64 to 69 atoms): 145 to 281 s each on 16 vCPUs (AMD EPYC, Intel Xeon).", "r²SCAN+rVV10 single point on a slab in our DFT code, with a search for lower electronic states, 2 runs (64 to 69 atoms): 550 to 1,349 s each on 16 vCPUs (Intel Xeon).", "optB88-vdW single point on a slab in our DFT code, with a search for lower electronic states, 2 runs (64 to 69 atoms): 158 to 193 s each on 16 vCPUs (AMD EPYC).", "RPBE single point on a slab in our DFT code, with a search for lower electronic states, 2 runs (64 to 69 atoms): 316 to 318 s each on 16 vCPUs (Intel Xeon).", "searches for saddles and their ends with a learned potential, and not DFT (69 atoms): 4 s on one shared H100.", "rev-vdW-DF2 force constants of an adsorbate by finite differences in our DFT code (69 atoms): 3,974 s on 16 vCPUs (Intel Xeon)."]}